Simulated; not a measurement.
{"formula": "VFeAl", "space_group": "I4mm", "property": "Bader charges", "method": {"name": "r²SCAN, with Bader's analysis of the density", "program": "our DFT code", "known_error": "In our tests on over 100 crystals, our DFT code's and VASP's mean charges of an element differed by 0.01 e in the median, and by about 0.3 e at most, in perchlorates, where our DFT code's match a calculation with all the electrons."}, "notes": ["A Bader charge is not an oxidation state: in a salt it's usually smaller, and in an alloy it also counts how the atoms share the space.", "Our own script averages the atoms' charges, and gives any maximum of the density on a bond between two like atoms of a non-metal or metalloid to those atoms.", "Electrons between the atoms, as in an electride, count as an atom's unless the density has a maximum there.", "The remaining notes are on the crystal's structure and ground state.", "r²SCAN puts the magnetic metals Cr, Fe and Co too low in energy beside many of their compounds, so one that has been made can seem unstable, most of all where that element is among its competing phases.", "r²SCAN can give a metal moments that are too large, or that the real one lacks, and can choose the wrong order."], "caution": "The crystal's structure or ground state is in some doubt; see the notes after the results.", "values": {"mean_charges_e": {"V": 0.52, "Fe": -1.14, "Al": 0.62}, "mean_basin_volumes_Å3": {"V": 11.6, "Fe": 15.7, "Al": 11.2}}, "structure": {"cell": {"a": 2.94, "c": 8.907}, "sites": [["V", "2a", 0, 0, 0], ["Fe", "2a", 0, 0, 0.3595], ["Al", "2a", 0, 0, 0.6879]], "relaxed_in": "r²SCAN", "starting_structure": "a calculated one from the Alexandria database"}, "ground_state": {"method": "r²SCAN", "program": "our DFT code", "energy_above_hull_meV_per_atom": 97, "magnetic_order": "ferrimagnetic", "kind_of_order_is_decided_in_this_method": false}, "notes_on_the_results": {"notes": ["The remaining notes are on the crystal's structure and ground state.", "The magnetic order is undecided, since the lowest states are too close to rank with confidence."]}, "run_times": {"this_property": ["Our DFT code, r²SCAN single point with Bader charges (3 atoms, 6,400 k-points, spin-polarised): 83 s on 4 vCPUs (AMD EPYC)."]}}